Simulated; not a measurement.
{"material": "amorphous Sn₀.₈Lu₀.₂O₁.₉ on 4H-SiC", "family": "amorphous insulators on GaN and silicon carbide", "design": {"channel": "4H-SiC", "host": "Sn", "guest": "Lu", "share": 0.2, "nitrogen": 0}, "what": "one periodic stack of amorphous Sn₀.₈Lu₀.₂O₁.₉ and 4H-SiC(0001), with two interfaces", "formula": "Lu6Sn24C120H24O69Si120", "method": "Quenched from the melt with the learned potential PET-MAD, and partly relaxed in r²SCAN with the channel's inner planes held. The barriers use this stack's line-up, HSE06 edges for the channel, and dielectric-dependent PBE0 edges for the vibrating glass. The channel is two mirrored halves, whose backs are capped with hydrogen and face each other across a gap.", "check_against_measurements": {"summary": "Barriers for holes were compared with 18 photoemission values from three groups, mostly of simple oxides on GaN. A change of insulator within one group's values was 0.63 eV off, against 1.03 eV for predicting no change, but among the metal oxides alone it was hardly better than predicting no change. Barriers for electrons failed the same check (1.6 eV off, no better than no change), and oxynitrides, the interface's own dipole and the other properties are unchecked.", "properties": {"barrier for holes": {"bar": "missed, with an error in a change of 0.63 eV, where 0.5 was allowed and predicting no change gives 1.03", "least_change_taken_as_resolved": "0.65 eV"}}, "failed": {"barrier for electrons": "an error in a change of 1.63 eV, against a bar of 0.50 and 1.60 for predicting no change"}}, "known_limit": "Against 12 measured cases on GaN and SiC, ten of this method's conduction edges were within about 0.8 eV, as often high as low. MgO's was about 3 eV too low, and that of an oxide of Al and Ti 1.5 eV too high. So a change in the barrier for electrons between insulators was no better than predicting none.", "caveats": ["By our own rule, a cell is partly crystallised if its cations' strongest Bragg peak is over half a perfect crystal's. Glassy ones have 0.15 to 0.4 of it, and some lie between.", "The hybrid's gaps of these glasses can miss those of real films by about 2 eV either way. Silica's is 9.9 eV against a measured 8.9 (Afanas'ev and Stesmans, 2000), and MgO's barriers on GaN are 2.3 eV for holes and 0.1 for electrons, against a measured 1.2 and 2.8 (Supardan and colleagues, 2019)."], "quench_ps": 13.8, "partly_crystallised": false, "strongest_bragg_peak_of_the_cations": 0.495, "barriers_ev": {"electrons": -1.243, "holes": 1.437}, "r2scan_gap_at_one_k_point_ev": 0.043, "largest_force_left_ev_angstrom": 0.047, "structure_from_learned_potential": {"lattice_angstrom": [[9.228, 5.328, 0.0], [-9.228, 5.328, 0.0], [0.0, 0.0, 43.286]], "sites_fractional": [["Si", 0.9962, 0.5002, 0.6334], ["Si", 0.1648, 0.8382, 0.6329], ["Si", 0.9943, 0.9991, 0.6341], ["Si", 0.1633, 0.3371, 0.6338], ["Si", 0.3311, 0.67, 0.6324], ["Si", 0.3317, 0.1687, 0.6327], ["Si", 0.4965, 0.5003, 0.6324], ["Si", 0.6637, 0.8339, 0.6324], ["Si", 0.4966, 0.0008, 0.6336], ["Si", 0.6638, 0.3385, 0.635], ["Si", 0.832, 0.6674, 0.6336], ["Si", 0.8325, 0.1674, 0.633], ["C", 0.1629, 0.6683, 0.6187], ["C", 0.3321, 0.003, 0.6177], ["C", 0.1636, 0.1686, 0.6196], ["C", 0.3307, 0.5013, 0.6182], ["C", 0.498, 0.8355, 0.6179], ["C", 0.4983, 0.3349, 0.6183], ["C", 0.6642, 0.6663, 0.6185], ["C", 0.8305, 0.0012, 0.6178], ["C", 0.6655, 0.1703, 0.62], ["C", 0.8307, 0.5001, 0.6185], ["C", 0.997, 0.8348, 0.6184], ["C", 0.9978, 0.3346, 0.6183], ["Si", 0.1657, 0.6669, 0.5753], ["Si", 0.3331, 0.0004, 0.5749], ["Si", 0.1659, 0.1669, 0.5757], ["Si", 0.3328, 0.5, 0.575], ["Si", 0.4997, 0.8339, 0.575], ["Si", 0.5001, 0.3335, 0.5751], ["Si", 0.6663, 0.6665, 0.5752], ["Si", 0.8329, 0.0002, 0.575], ["Si", 0.6665, 0.1676, 0.5759], ["Si", 0.8327, 0.4998, 0.5754], ["Si", 0.9993, 0.8336, 0.5753], ["Si", 0.9996, 0.3335, 0.5751], ["C", 0.1667, 0.5, 0.5605], ["C", 0.3333, 0.8333, 0.5605], ["C", 0.1667, 1.0, 0.5605], ["C", 0.3333, 0.3333, 0.5605], ["C", 0.5, 0.6667, 0.5605], ["C", 0.5, 0.1667, 0.5605], ["C", 0.6667, 0.5, 0.5605], ["C", 0.8333, 0.8333, 0.5605], ["C", 0.6667, 1.0, 0.5605], ["C", 0.8333, 0.3333, 0.5605], ["C", 0.0, 0.6667, 0.5605], ["C", 0.0, 0.1667, 0.5605], ["Si", 0.1667, 0.5, 0.5168], ["Si", 0.3333, 0.8333, 0.5168], ["Si", 0.1667, 1.0, 0.5168], ["Si", 0.3333, 0.3333, 0.5168], ["Si", 0.5, 0.6667, 0.5168], ["Si", 0.5, 0.1667, 0.5168], ["Si", 0.6667, 0.5, 0.5168], ["Si", 0.8333, 0.8333, 0.5168], ["Si", 0.6667, 1.0, 0.5168], ["Si", 0.8333, 0.3333, 0.5168], ["Si", 0.0, 0.6667, 0.5168], ["Si", 0.0, 0.1667, 0.5168], ["C", 0.1667, 0.6667, 0.5022], ["C", 0.3333, 0.0, 0.5022], ["C", 0.1667, 0.1667, 0.5022], ["C", 0.3333, 0.5, 0.5022], ["C", 0.5, 0.8333, 0.5022], ["C", 0.5, 0.3333, 0.5022], ["C", 0.6667, 0.6667, 0.5022], ["C", 0.8333, 0.0, 0.5022], ["C", 0.6667, 0.1667, 0.5022], ["C", 0.8333, 0.5, 0.5022], ["C", 0.0, 0.8333, 0.5022], ["C", 0.0, 0.3333, 0.5022], ["Si", 0.1667, 0.6667, 0.4586], ["Si", 0.3333, 0.0, 0.4586], ["Si", 0.1667, 0.1667, 0.4586], ["Si", 0.3333, 0.5, 0.4586], ["Si", 0.5, 0.8333, 0.4586], ["Si", 0.5, 0.3333, 0.4586], ["Si", 0.6667, 0.6667, 0.4586], ["Si", 0.8333, 0.0, 0.4586], ["Si", 0.6667, 0.1667, 0.4586], ["Si", 0.8333, 0.5, 0.4586], ["Si", 0.0, 0.8333, 0.4586], ["Si", 0.0, 0.3333, 0.4586], ["C", 1.0, 0.5, 0.4442], ["C", 0.1667, 0.8333, 0.4442], ["C", 0.0, 0.0, 0.4442], ["C", 0.1667, 0.3333, 0.4442], ["C", 0.3333, 0.6667, 0.4442], ["C", 0.3333, 0.1667, 0.4442], ["C", 0.5, 0.5, 0.4442], ["C", 0.6667, 0.8333, 0.4442], ["C", 0.5, 1.0, 0.4442], ["C", 0.6667, 0.3333, 0.4442], ["C", 0.8333, 0.6667, 0.4442], ["C", 0.8333, 0.1667, 0.4442], ["Si", 1.0, 0.5, 0.4004], ["Si", 0.1667, 0.8333, 0.4004], ["Si", 0.0, 0.0, 0.4004], ["Si", 0.1667, 0.3333, 0.4004], ["Si", 0.3333, 0.6667, 0.4004], ["Si", 0.3333, 0.1667, 0.4004], ["Si", 0.5, 0.5, 0.4004], ["Si", 0.6667, 0.8333, 0.4004], ["Si", 0.5, 1.0, 0.4004], ["Si", 0.6667, 0.3333, 0.4004], ["Si", 0.8333, 0.6667, 0.4004], ["Si", 0.8333, 0.1667, 0.4004], ["C", 0.1667, 0.6667, 0.3859], ["C", 0.3333, 0.0, 0.3859], ["C", 0.1667, 0.1667, 0.3859], ["C", 0.3333, 0.5, 0.3859], ["C", 0.5, 0.8333, 0.3859], ["C", 0.5, 0.3333, 0.3859], ["C", 0.6667, 0.6667, 0.3859], ["C", 0.8333, 0.0, 0.3859], ["C", 0.6667, 0.1667, 0.3859], ["C", 0.8333, 0.5, 0.3859], ["C", 0.0, 0.8333, 0.3859], ["C", 0.0, 0.3333, 0.3859], ["H", 0.1667, 0.6667, 0.3611], ["H", 0.3333, 0.0, 0.3611], ["H", 0.1667, 0.1667, 0.3611], ["H", 0.3333, 0.5, 0.3611], ["H", 0.5, 0.8333, 0.3611], ["H", 0.5, 0.3333, 0.3611], ["H", 0.6667, 0.6667, 0.3611], ["H", 0.8333, 0.0, 0.3611], ["H", 0.6667, 0.1667, 0.3611], ["H", 0.8333, 0.5, 0.3611], ["H", 0.0, 0.8333, 0.3611], ["H", 0.0, 0.3333, 0.3611], ["Si", 0.004, 0.5015, 0.0002], ["Si", 0.171, 0.8347, 0.0], ["Si", 0.0033, 0.0002, 0.0001], ["Si", 0.1702, 0.3352, 0.0003], ["Si", 0.335, 0.6658, 0.9986], ["Si", 0.3351, 0.1631, 0.9983], ["Si", 0.5035, 0.5028, 0.9972], ["Si", 0.6709, 0.8339, 0.9979], ["Si", 0.5019, 0.0015, 0.0001], ["Si", 0.6712, 0.3344, 0.9984], ["Si", 0.8367, 0.668, 0.9998], ["Si", 0.8335, 0.1658, 0.9992], ["C", 0.1697, 0.6669, 0.0145], ["C", 0.3356, 0.0005, 0.0153], ["C", 0.1694, 0.1674, 0.014], ["C", 0.3368, 0.5011, 0.0141], ["C", 0.5028, 0.8324, 0.0133], ["C", 0.5021, 0.3342, 0.0124], ["C", 0.6685, 0.6676, 0.0138], ["C", 0.8355, 0.0003, 0.0139], ["C", 0.6695, 0.1681, 0.0148], ["C", 0.8369, 0.5013, 0.0143], ["C", 0.0031, 0.8347, 0.0148], ["C", 0.0012, 0.3328, 0.0145], ["Si", 0.1673, 0.6667, 0.0579], ["Si", 0.3337, 0.0004, 0.0581], ["Si", 0.1672, 0.1667, 0.0577], ["Si", 0.3344, 0.5005, 0.0576], ["Si", 0.5006, 0.8328, 0.0573], ["Si", 0.5003, 0.3335, 0.0568], ["Si", 0.6665, 0.6667, 0.0574], ["Si", 0.8333, 0.9998, 0.0577], ["Si", 0.6672, 0.1672, 0.0578], ["Si", 0.8338, 0.5001, 0.0578], ["Si", 0.0005, 0.8336, 0.058], ["Si", 0.9998, 0.333, 0.0579], ["C", 0.1667, 0.5, 0.0726], ["C", 0.3333, 0.8333, 0.0726], ["C", 0.1667, 1.0, 0.0726], ["C", 0.3333, 0.3333, 0.0726], ["C", 0.5, 0.6667, 0.0726], ["C", 0.5, 0.1667, 0.0726], ["C", 0.6667, 0.5, 0.0726], ["C", 0.8333, 0.8333, 0.0726], ["C", 0.6667, 1.0, 0.0726], ["C", 0.8333, 0.3333, 0.0726], ["C", 0.0, 0.6667, 0.0726], ["C", 0.0, 0.1667, 0.0726], ["Si", 0.1667, 0.5, 0.1163], ["Si", 0.3333, 0.8333, 0.1163], ["Si", 0.1667, 1.0, 0.1163], ["Si", 0.3333, 0.3333, 0.1163], ["Si", 0.5, 0.6667, 0.1163], ["Si", 0.5, 0.1667, 0.1163], ["Si", 0.6667, 0.5, 0.1163], ["Si", 0.8333, 0.8333, 0.1163], ["Si", 0.6667, 1.0, 0.1163], ["Si", 0.8333, 0.3333, 0.1163], ["Si", 0.0, 0.6667, 0.1163], ["Si", 0.0, 0.1667, 0.1163], ["C", 0.1667, 0.6667, 0.1309], ["C", 0.3333, 0.0, 0.1309], ["C", 0.1667, 0.1667, 0.1309], ["C", 0.3333, 0.5, 0.1309], ["C", 0.5, 0.8333, 0.1309], ["C", 0.5, 0.3333, 0.1309], ["C", 0.6667, 0.6667, 0.1309], ["C", 0.8333, 0.0, 0.1309], ["C", 0.6667, 0.1667, 0.1309], ["C", 0.8333, 0.5, 0.1309], ["C", 0.0, 0.8333, 0.1309], ["C", 0.0, 0.3333, 0.1309], ["Si", 0.1667, 0.6667, 0.1745], ["Si", 0.3333, 0.0, 0.1745], ["Si", 0.1667, 0.1667, 0.1745], ["Si", 0.3333, 0.5, 0.1745], ["Si", 0.5, 0.8333, 0.1745], ["Si", 0.5, 0.3333, 0.1745], ["Si", 0.6667, 0.6667, 0.1745], ["Si", 0.8333, 0.0, 0.1745], ["Si", 0.6667, 0.1667, 0.1745], ["Si", 0.8333, 0.5, 0.1745], ["Si", 0.0, 0.8333, 0.1745], ["Si", 0.0, 0.3333, 0.1745], ["C", 1.0, 0.5, 0.1889], ["C", 0.1667, 0.8333, 0.1889], ["C", 0.0, 0.0, 0.1889], ["C", 0.1667, 0.3333, 0.1889], ["C", 0.3333, 0.6667, 0.1889], ["C", 0.3333, 0.1667, 0.1889], ["C", 0.5, 0.5, 0.1889], ["C", 0.6667, 0.8333, 0.1889], ["C", 0.5, 1.0, 0.1889], ["C", 0.6667, 0.3333, 0.1889], ["C", 0.8333, 0.6667, 0.1889], ["C", 0.8333, 0.1667, 0.1889], ["Si", 1.0, 0.5, 0.2327], ["Si", 0.1667, 0.8333, 0.2327], ["Si", 0.0, 0.0, 0.2327], ["Si", 0.1667, 0.3333, 0.2327], ["Si", 0.3333, 0.6667, 0.2327], ["Si", 0.3333, 0.1667, 0.2327], ["Si", 0.5, 0.5, 0.2327], ["Si", 0.6667, 0.8333, 0.2327], ["Si", 0.5, 1.0, 0.2327], ["Si", 0.6667, 0.3333, 0.2327], ["Si", 0.8333, 0.6667, 0.2327], ["Si", 0.8333, 0.1667, 0.2327], ["C", 0.1667, 0.6667, 0.2472], ["C", 0.3333, 0.0, 0.2472], ["C", 0.1667, 0.1667, 0.2472], ["C", 0.3333, 0.5, 0.2472], ["C", 0.5, 0.8333, 0.2472], ["C", 0.5, 0.3333, 0.2472], ["C", 0.6667, 0.6667, 0.2472], ["C", 0.8333, 0.0, 0.2472], ["C", 0.6667, 0.1667, 0.2472], ["C", 0.8333, 0.5, 0.2472], ["C", 0.0, 0.8333, 0.2472], ["C", 0.0, 0.3333, 0.2472], ["H", 0.1667, 0.6667, 0.272], ["H", 0.3333, 0.0, 0.272], ["H", 0.1667, 0.1667, 0.272], ["H", 0.3333, 0.5, 0.272], ["H", 0.5, 0.8333, 0.272], ["H", 0.5, 0.3333, 0.272], ["H", 0.6667, 0.6667, 0.272], ["H", 0.8333, 0.0, 0.272], ["H", 0.6667, 0.1667, 0.272], ["H", 0.8333, 0.5, 0.272], ["H", 0.0, 0.8333, 0.272], ["H", 0.0, 0.3333, 0.272], ["Sn", 0.3285, 0.2863, 0.8717], ["O", 0.1741, 0.8312, 0.9631], ["Sn", 0.1838, 0.5094, 0.9329], ["O", 0.8673, 0.9938, 0.908], ["O", 0.9808, 0.485, 0.6711], ["O", 0.6677, 0.2504, 0.832], ["Sn", 0.6423, 0.6689, 0.7519], ["O", 0.1626, 0.4793, 0.7258], ["O", 0.5201, 0.3847, 0.8938], ["O", 0.119, 0.196, 0.8571], ["O", 0.0662, 0.3816, 0.7924], ["O", 0.8206, 0.8502, 0.7354], ["O", 0.3413, 0.1516, 0.8352], ["O", 0.7272, 0.6586, 0.7976], ["O", 0.4599, 0.4452, 0.8373], ["Sn", 0.8148, 0.9712, 0.6975], ["O", 0.2224, 0.1267, 0.9042], ["O", 0.6786, 0.8759, 0.8399], ["O", 0.4417, 0.1567, 0.7249], ["O", 0.3407, 0.1724, 0.6705], ["Sn", 0.0647, 0.2159, 0.8145], ["O", 0.4878, 0.686, 0.7265], ["O", 0.6772, 0.9916, 0.7274], ["O", 0.0036, 0.9989, 0.9617], ["O", 0.4616, 0.9805, 0.7939], ["Sn", 0.0063, 0.6772, 0.8825], ["O", 0.3497, 0.3867, 0.7253], ["Lu", 0.0666, 0.1743, 0.9271], ["O", 0.8599, 0.4955, 0.9045], ["O", 0.6853, 0.8427, 0.9596], ["Lu", 0.6859, 0.3473, 0.8761], ["O", 0.0118, 0.3353, 0.9139], ["O", 0.7581, 0.1456, 0.784], ["O", 0.0392, 0.8396, 0.9115], ["O", 0.8392, 0.672, 0.9627], ["O", 0.1693, 0.8529, 0.6698], ["Sn", 0.2553, 0.464, 0.7668], ["O", 0.4891, 0.0004, 0.6706], ["Sn", 0.3428, 0.535, 0.6977], ["O", 0.873, 0.1674, 0.8387], ["O", 0.8442, 0.1639, 0.6709], ["O", 0.6874, 0.3408, 0.9614], ["O", 0.9532, 0.0179, 0.7964], ["O", 0.9595, 0.1467, 0.7264], ["O", 0.1604, 0.3568, 0.6715], ["O", 0.2773, 0.6656, 0.7721], ["O", 0.6611, 0.5148, 0.7257], ["O", 0.5029, 0.0048, 0.9634], ["Sn", 0.124, 0.7083, 0.7574], ["O", 0.1316, 0.8435, 0.7939], ["O", 0.5017, 0.7521, 0.9046], ["Sn", 0.309, 0.9532, 0.8248], ["O", 0.7231, 0.6857, 0.9021], ["O", 0.2432, 0.2844, 0.7877], ["Sn", 0.4891, 0.3378, 0.7039], ["O", 0.4784, 0.4865, 0.6704], ["Sn", 0.5206, 0.5656, 0.9159], ["Sn", 0.6482, 0.0502, 0.8245], ["O", 0.3311, 0.658, 0.9608], ["Lu", 0.8655, 0.3672, 0.8062], ["O", 0.4653, 0.5467, 0.781], ["Lu", 0.6071, 0.9739, 0.9273], ["Sn", 0.3587, 0.7702, 0.8765], ["Lu", 0.8884, 0.974, 0.8602], ["O", 0.8323, 0.6626, 0.6705], ["Sn", 0.5488, 0.6712, 0.8217], ["O", 0.3739, 0.6614, 0.8396], ["O", 0.1902, 0.789, 0.8538], ["Sn", 0.9246, 0.7028, 0.8131], ["O", 0.8307, 0.1638, 0.9611], ["O", 0.5052, 0.5116, 0.9599], ["O", 0.8902, 0.5375, 0.8441], ["O", 0.9451, 0.8109, 0.8514], ["O", 0.9822, 0.9972, 0.671], ["O", 0.3854, 0.9332, 0.9081], ["Sn", 0.255, 0.9822, 0.9305], ["O", 0.6581, 0.3591, 0.6727], ["Sn", 0.3295, 0.9926, 0.6965], ["Sn", 0.9809, 0.3231, 0.7031], ["O", 0.8502, 0.3747, 0.7245], ["Sn", 0.8197, 0.016, 0.7634], ["Sn", 0.8399, 0.3366, 0.9352], ["Sn", 0.8477, 0.5379, 0.703], ["O", 0.9388, 0.5678, 0.7822], ["O", 0.6271, 0.8271, 0.7803], ["O", 0.6963, 0.1905, 0.9048], ["O", 0.3304, 0.6716, 0.6694], ["O", 0.1701, 0.3397, 0.9626], ["O", 0.3218, 0.1478, 0.9611], ["Lu", 0.4791, 0.87, 0.7525], ["O", 0.9993, 0.7063, 0.7247], ["O", 0.1695, 0.634, 0.8993], ["O", 0.6629, 0.8324, 0.6693], ["Sn", 0.8535, 0.8234, 0.9343], ["O", 0.3063, 0.4425, 0.9045], ["Sn", 0.4563, 0.3173, 0.7989], ["O", 0.0111, 0.4961, 0.9619], ["O", 0.4754, 0.9659, 0.853], ["O", 0.294, 0.855, 0.7304]]}, "structure_after_r2scan": {"lattice_angstrom": [[9.228, 5.328, 0.0], [-9.228, 5.328, 0.0], [0.0, 0.0, 43.286]], "sites_fractional": [["Si", 0.9956, 0.4975, 0.634], ["Si", 0.1653, 0.8366, 0.6335], ["Si", 0.9952, 0.9975, 0.6343], ["Si", 0.1632, 0.3345, 0.634], ["Si", 0.3308, 0.6673, 0.6335], ["Si", 0.3321, 0.167, 0.6326], ["Si", 0.4972, 0.4992, 0.6325], ["Si", 0.6634, 0.8313, 0.6326], ["Si", 0.4973, 0.9984, 0.6338], ["Si", 0.6648, 0.3367, 0.6348], ["Si", 0.8318, 0.6663, 0.6337], ["Si", 0.8321, 0.165, 0.6334], ["C", 0.1623, 0.6658, 0.6196], ["C", 0.3322, 0.0008, 0.618], ["C", 0.1636, 0.1665, 0.6199], ["C", 0.3303, 0.4992, 0.6186], ["C", 0.497, 0.8325, 0.6184], ["C", 0.4987, 0.3332, 0.6186], ["C", 0.6641, 0.6646, 0.6185], ["C", 0.8302, 0.999, 0.6183], ["C", 0.6654, 0.1681, 0.6203], ["C", 0.8311, 0.4988, 0.6189], ["C", 0.9971, 0.8329, 0.6187], ["C", 0.9972, 0.3323, 0.6189], ["Si", 0.1658, 0.6667, 0.5756], ["Si", 0.3334, 0.0003, 0.575], ["Si", 0.1661, 0.1667, 0.5757], ["Si", 0.333, 0.5, 0.5752], ["Si", 0.4996, 0.8334, 0.5752], ["Si", 0.5004, 0.3335, 0.5751], ["Si", 0.6665, 0.6665, 0.5752], ["Si", 0.8332, 0.0001, 0.5751], ["Si", 0.6668, 0.1674, 0.5758], ["Si", 0.8332, 0.4999, 0.5754], ["Si", 0.9997, 0.8335, 0.5754], ["Si", 0.9998, 0.3334, 0.5753], ["C", 0.1667, 0.5, 0.5605], ["C", 0.3333, 0.8333, 0.5605], ["C", 0.1667, 1.0, 0.5605], ["C", 0.3333, 0.3333, 0.5605], ["C", 0.5, 0.6667, 0.5605], ["C", 0.5, 0.1667, 0.5605], ["C", 0.6667, 0.5, 0.5605], ["C", 0.8333, 0.8333, 0.5605], ["C", 0.6667, 1.0, 0.5605], ["C", 0.8333, 0.3333, 0.5605], ["C", 0.0, 0.6667, 0.5605], ["C", 0.0, 0.1667, 0.5605], ["Si", 0.1667, 0.5, 0.5168], ["Si", 0.3333, 0.8333, 0.5168], ["Si", 0.1667, 1.0, 0.5168], ["Si", 0.3333, 0.3333, 0.5168], ["Si", 0.5, 0.6667, 0.5168], ["Si", 0.5, 0.1667, 0.5168], ["Si", 0.6667, 0.5, 0.5168], ["Si", 0.8333, 0.8333, 0.5168], ["Si", 0.6667, 1.0, 0.5168], ["Si", 0.8333, 0.3333, 0.5168], ["Si", 0.0, 0.6667, 0.5168], ["Si", 0.0, 0.1667, 0.5168], ["C", 0.1667, 0.6667, 0.5022], ["C", 0.3333, 0.0, 0.5022], ["C", 0.1667, 0.1667, 0.5022], ["C", 0.3333, 0.5, 0.5022], ["C", 0.5, 0.8333, 0.5022], ["C", 0.5, 0.3333, 0.5022], ["C", 0.6667, 0.6667, 0.5022], ["C", 0.8333, 0.0, 0.5022], ["C", 0.6667, 0.1667, 0.5022], ["C", 0.8333, 0.5, 0.5022], ["C", 0.0, 0.8333, 0.5022], ["C", 0.0, 0.3333, 0.5022], ["Si", 0.1667, 0.6667, 0.4586], ["Si", 0.3333, 0.0, 0.4586], ["Si", 0.1667, 0.1667, 0.4586], ["Si", 0.3333, 0.5, 0.4586], ["Si", 0.5, 0.8333, 0.4586], ["Si", 0.5, 0.3333, 0.4586], ["Si", 0.6667, 0.6667, 0.4586], ["Si", 0.8333, 0.0, 0.4586], ["Si", 0.6667, 0.1667, 0.4586], ["Si", 0.8333, 0.5, 0.4586], ["Si", 0.0, 0.8333, 0.4586], ["Si", 0.0, 0.3333, 0.4586], ["C", 1.0, 0.5, 0.4442], ["C", 0.1667, 0.8333, 0.4442], ["C", 0.0, 0.0, 0.4442], ["C", 0.1667, 0.3333, 0.4442], ["C", 0.3333, 0.6667, 0.4442], ["C", 0.3333, 0.1667, 0.4442], ["C", 0.5, 0.5, 0.4442], ["C", 0.6667, 0.8333, 0.4442], ["C", 0.5, 1.0, 0.4442], ["C", 0.6667, 0.3333, 0.4442], ["C", 0.8333, 0.6667, 0.4442], ["C", 0.8333, 0.1667, 0.4442], ["Si", 1.0, 0.5, 0.4004], ["Si", 0.1667, 0.8333, 0.4004], ["Si", 0.0, 0.0, 0.4004], ["Si", 0.1667, 0.3333, 0.4004], ["Si", 0.3333, 0.6667, 0.4004], ["Si", 0.3333, 0.1667, 0.4004], ["Si", 0.5, 0.5, 0.4004], ["Si", 0.6667, 0.8333, 0.4004], ["Si", 0.5, 1.0, 0.4004], ["Si", 0.6667, 0.3333, 0.4004], ["Si", 0.8333, 0.6667, 0.4004], ["Si", 0.8333, 0.1667, 0.4004], ["C", 0.1667, 0.6667, 0.3859], ["C", 0.3333, 0.0, 0.3859], ["C", 0.1667, 0.1667, 0.3859], ["C", 0.3333, 0.5, 0.3859], ["C", 0.5, 0.8333, 0.3859], ["C", 0.5, 0.3333, 0.3859], ["C", 0.6667, 0.6667, 0.3859], ["C", 0.8333, 0.0, 0.3859], ["C", 0.6667, 0.1667, 0.3859], ["C", 0.8333, 0.5, 0.3859], ["C", 0.0, 0.8333, 0.3859], ["C", 0.0, 0.3333, 0.3859], ["H", 0.1667, 0.6667, 0.3611], ["H", 0.3333, 0.0, 0.3611], ["H", 0.1667, 0.1667, 0.3611], ["H", 0.3333, 0.5, 0.3611], ["H", 0.5, 0.8333, 0.3611], ["H", 0.5, 0.3333, 0.3611], ["H", 0.6667, 0.6667, 0.3611], ["H", 0.8333, 0.0, 0.3611], ["H", 0.6667, 0.1667, 0.3611], ["H", 0.8333, 0.5, 0.3611], ["H", 0.0, 0.8333, 0.3611], ["H", 0.0, 0.3333, 0.3611], ["Si", 0.0041, 0.5016, 0.9997], ["Si", 0.172, 0.8352, 0.9998], ["Si", 0.0044, 0.0017, 0.9997], ["Si", 0.1699, 0.3347, 0.9998], ["Si", 0.335, 0.666, 0.9985], ["Si", 0.3357, 0.1634, 0.998], ["Si", 0.5045, 0.5037, 0.9966], ["Si", 0.6717, 0.835, 0.9979], ["Si", 0.5037, 0.0025, 0.9999], ["Si", 0.6722, 0.3354, 0.9984], ["Si", 0.8376, 0.6689, 0.9998], ["Si", 0.8338, 0.1672, 0.9988], ["C", 0.1687, 0.666, 0.0145], ["C", 0.3356, 0.9996, 0.0153], ["C", 0.1693, 0.1669, 0.014], ["C", 0.3361, 0.4995, 0.0141], ["C", 0.502, 0.8309, 0.0135], ["C", 0.5012, 0.3332, 0.0124], ["C", 0.6674, 0.6666, 0.0139], ["C", 0.8353, 0.0005, 0.0139], ["C", 0.6686, 0.1674, 0.0151], ["C", 0.8362, 0.5009, 0.0144], ["C", 0.0028, 0.8346, 0.0148], ["C", 0.0005, 0.3323, 0.0144], ["Si", 0.1675, 0.667, 0.0578], ["Si", 0.3343, 0.0008, 0.0581], ["Si", 0.1676, 0.1671, 0.0576], ["Si", 0.3348, 0.5007, 0.0575], ["Si", 0.5008, 0.8331, 0.0573], ["Si", 0.5006, 0.3339, 0.0568], ["Si", 0.6668, 0.667, 0.0574], ["Si", 0.8339, 0.0005, 0.0575], ["Si", 0.6676, 0.1676, 0.0579], ["Si", 0.8343, 0.5005, 0.0577], ["Si", 0.001, 0.8341, 0.0579], ["Si", 0.0001, 0.3333, 0.0578], ["C", 0.1667, 0.5, 0.0726], ["C", 0.3333, 0.8333, 0.0726], ["C", 0.1667, 1.0, 0.0726], ["C", 0.3333, 0.3333, 0.0726], ["C", 0.5, 0.6667, 0.0726], ["C", 0.5, 0.1667, 0.0726], ["C", 0.6667, 0.5, 0.0726], ["C", 0.8333, 0.8333, 0.0726], ["C", 0.6667, 1.0, 0.0726], ["C", 0.8333, 0.3333, 0.0726], ["C", 0.0, 0.6667, 0.0726], ["C", 0.0, 0.1667, 0.0726], ["Si", 0.1667, 0.5, 0.1163], ["Si", 0.3333, 0.8333, 0.1163], ["Si", 0.1667, 1.0, 0.1163], ["Si", 0.3333, 0.3333, 0.1163], ["Si", 0.5, 0.6667, 0.1163], ["Si", 0.5, 0.1667, 0.1163], ["Si", 0.6667, 0.5, 0.1163], ["Si", 0.8333, 0.8333, 0.1163], ["Si", 0.6667, 1.0, 0.1163], ["Si", 0.8333, 0.3333, 0.1163], ["Si", 0.0, 0.6667, 0.1163], ["Si", 0.0, 0.1667, 0.1163], ["C", 0.1667, 0.6667, 0.1309], ["C", 0.3333, 0.0, 0.1309], ["C", 0.1667, 0.1667, 0.1309], ["C", 0.3333, 0.5, 0.1309], ["C", 0.5, 0.8333, 0.1309], ["C", 0.5, 0.3333, 0.1309], ["C", 0.6667, 0.6667, 0.1309], ["C", 0.8333, 0.0, 0.1309], ["C", 0.6667, 0.1667, 0.1309], ["C", 0.8333, 0.5, 0.1309], ["C", 0.0, 0.8333, 0.1309], ["C", 0.0, 0.3333, 0.1309], ["Si", 0.1667, 0.6667, 0.1745], ["Si", 0.3333, 0.0, 0.1745], ["Si", 0.1667, 0.1667, 0.1745], ["Si", 0.3333, 0.5, 0.1745], ["Si", 0.5, 0.8333, 0.1745], ["Si", 0.5, 0.3333, 0.1745], ["Si", 0.6667, 0.6667, 0.1745], ["Si", 0.8333, 0.0, 0.1745], ["Si", 0.6667, 0.1667, 0.1745], ["Si", 0.8333, 0.5, 0.1745], ["Si", 0.0, 0.8333, 0.1745], ["Si", 0.0, 0.3333, 0.1745], ["C", 1.0, 0.5, 0.1889], ["C", 0.1667, 0.8333, 0.1889], ["C", 0.0, 0.0, 0.1889], ["C", 0.1667, 0.3333, 0.1889], ["C", 0.3333, 0.6667, 0.1889], ["C", 0.3333, 0.1667, 0.1889], ["C", 0.5, 0.5, 0.1889], ["C", 0.6667, 0.8333, 0.1889], ["C", 0.5, 1.0, 0.1889], ["C", 0.6667, 0.3333, 0.1889], ["C", 0.8333, 0.6667, 0.1889], ["C", 0.8333, 0.1667, 0.1889], ["Si", 1.0, 0.5, 0.2327], ["Si", 0.1667, 0.8333, 0.2327], ["Si", 0.0, 0.0, 0.2327], ["Si", 0.1667, 0.3333, 0.2327], ["Si", 0.3333, 0.6667, 0.2327], ["Si", 0.3333, 0.1667, 0.2327], ["Si", 0.5, 0.5, 0.2327], ["Si", 0.6667, 0.8333, 0.2327], ["Si", 0.5, 1.0, 0.2327], ["Si", 0.6667, 0.3333, 0.2327], ["Si", 0.8333, 0.6667, 0.2327], ["Si", 0.8333, 0.1667, 0.2327], ["C", 0.1667, 0.6667, 0.2472], ["C", 0.3333, 0.0, 0.2472], ["C", 0.1667, 0.1667, 0.2472], ["C", 0.3333, 0.5, 0.2472], ["C", 0.5, 0.8333, 0.2472], ["C", 0.5, 0.3333, 0.2472], ["C", 0.6667, 0.6667, 0.2472], ["C", 0.8333, 0.0, 0.2472], ["C", 0.6667, 0.1667, 0.2472], ["C", 0.8333, 0.5, 0.2472], ["C", 0.0, 0.8333, 0.2472], ["C", 0.0, 0.3333, 0.2472], ["H", 0.1667, 0.6667, 0.272], ["H", 0.3333, 0.0, 0.272], ["H", 0.1667, 0.1667, 0.272], ["H", 0.3333, 0.5, 0.272], ["H", 0.5, 0.8333, 0.272], ["H", 0.5, 0.3333, 0.272], ["H", 0.6667, 0.6667, 0.272], ["H", 0.8333, 0.0, 0.272], ["H", 0.6667, 0.1667, 0.272], ["H", 0.8333, 0.5, 0.272], ["H", 0.0, 0.8333, 0.272], ["H", 0.0, 0.3333, 0.272], ["Sn", 0.3261, 0.285, 0.8701], ["O", 0.1762, 0.8326, 0.963], ["Sn", 0.1829, 0.5092, 0.9322], ["O", 0.8627, 0.9936, 0.9091], ["O", 0.975, 0.4754, 0.6723], ["O", 0.6797, 0.2651, 0.8237], ["Sn", 0.6319, 0.6558, 0.7515], ["O", 0.1602, 0.4683, 0.7266], ["O", 0.5229, 0.3859, 0.8914], ["O", 0.1134, 0.206, 0.8586], ["O", 0.0256, 0.3737, 0.791], ["O", 0.8179, 0.8365, 0.7356], ["O", 0.3366, 0.1518, 0.8345], ["O", 0.7154, 0.6464, 0.7979], ["O", 0.457, 0.4438, 0.8362], ["Sn", 0.8155, 0.965, 0.6972], ["O", 0.2287, 0.1268, 0.9033], ["O", 0.6633, 0.8635, 0.8404], ["O", 0.4558, 0.1565, 0.7243], ["O", 0.3418, 0.1697, 0.6708], ["Sn", 0.0327, 0.2219, 0.8178], ["O", 0.483, 0.6797, 0.7265], ["O", 0.6801, 0.9835, 0.7274], ["O", 0.0055, 0.0016, 0.9615], ["O", 0.4583, 0.9747, 0.7941], ["Sn", 0.0066, 0.6787, 0.8825], ["O", 0.3548, 0.3777, 0.7249], ["Lu", 0.0707, 0.177, 0.9247], ["O", 0.8564, 0.4953, 0.9044], ["O", 0.6854, 0.8422, 0.96], ["Lu", 0.6958, 0.3534, 0.8705], ["O", 0.0098, 0.3356, 0.9139], ["O", 0.751, 0.1216, 0.7828], ["O", 0.0391, 0.8388, 0.9123], ["O", 0.8389, 0.6727, 0.9629], ["O", 0.171, 0.8517, 0.6705], ["Sn", 0.2307, 0.4674, 0.7701], ["O", 0.4907, 0.995, 0.671], ["Sn", 0.341, 0.5237, 0.6981], ["O", 0.8491, 0.1449, 0.8438], ["O", 0.842, 0.1596, 0.6718], ["O", 0.6862, 0.3386, 0.9616], ["O", 0.9475, 0.0218, 0.7995], ["O", 0.96, 0.1398, 0.727], ["O", 0.1586, 0.3503, 0.6722], ["O", 0.2659, 0.6692, 0.7731], ["O", 0.664, 0.5037, 0.7275], ["O", 0.5068, 0.0026, 0.9635], ["Sn", 0.1208, 0.7227, 0.7576], ["O", 0.1273, 0.8486, 0.7946], ["O", 0.4993, 0.7476, 0.9044], ["Sn", 0.3062, 0.9545, 0.8243], ["O", 0.7249, 0.688, 0.9023], ["O", 0.2189, 0.2951, 0.7923], ["Sn", 0.4911, 0.3333, 0.7027], ["O", 0.4823, 0.4854, 0.6707], ["Sn", 0.5209, 0.5616, 0.9145], ["Sn", 0.6457, 0.055, 0.8242], ["O", 0.3277, 0.6543, 0.9611], ["Lu", 0.8128, 0.3476, 0.7802], ["O", 0.4469, 0.5389, 0.7805], ["Lu", 0.6128, 0.9769, 0.9264], ["Sn", 0.36, 0.7728, 0.876], ["Lu", 0.8715, 0.9602, 0.8608], ["O", 0.8287, 0.6596, 0.6708], ["Sn", 0.5387, 0.6662, 0.8206], ["O", 0.365, 0.6557, 0.8398], ["O", 0.194, 0.7961, 0.8549], ["Sn", 0.9155, 0.6996, 0.814], ["O", 0.8265, 0.165, 0.961], ["O", 0.506, 0.5113, 0.9594], ["O", 0.8838, 0.5495, 0.8465], ["O", 0.9523, 0.8208, 0.8508], ["O", 0.9841, 0.9946, 0.6716], ["O", 0.3881, 0.9298, 0.9091], ["Sn", 0.2559, 0.9813, 0.9297], ["O", 0.6633, 0.3567, 0.6734], ["Sn", 0.334, 0.9934, 0.6959], ["Sn", 0.9816, 0.315, 0.7029], ["O", 0.853, 0.3701, 0.7279], ["Sn", 0.8216, 0.9987, 0.7633], ["Sn", 0.8358, 0.3375, 0.9338], ["Sn", 0.8457, 0.531, 0.7016], ["O", 0.9336, 0.5797, 0.7808], ["O", 0.6216, 0.8157, 0.7799], ["O", 0.6943, 0.1929, 0.9032], ["O", 0.3261, 0.6621, 0.6707], ["O", 0.1671, 0.3362, 0.9623], ["O", 0.3222, 0.1442, 0.9611], ["Lu", 0.4801, 0.8689, 0.7517], ["O", 0.0014, 0.6977, 0.7223], ["O", 0.1704, 0.6369, 0.8997], ["O", 0.6621, 0.8269, 0.6698], ["Sn", 0.8539, 0.8245, 0.9345], ["O", 0.3047, 0.4381, 0.9053], ["Sn", 0.4298, 0.3152, 0.7965], ["O", 0.0092, 0.4949, 0.9617], ["O", 0.4772, 0.9767, 0.8535], ["O", 0.2938, 0.8666, 0.7323]]}, "definitions": "The barrier for holes is the channel's valence edge less the insulator's, and that for electrons is the insulator's conduction edge less the channel's. By our own rule, the glass's valence edge passes over one filled level for every 20 anions, which in oxides usually puts it 0.2 to 0.7 eV under the highest, and with nitrogen can put it further. Its conduction edge passes over up to as many empty levels that are spread over fewer than ten atoms.", "run_times": ["r²SCAN and HSE06 on the channel's crystal (8 atoms): 8 s on 16 vCPUs (Intel Xeon).", "melt, quench and vibrations of the glass with PET-MAD, 6 runs (116 atoms): 1,547 to 3,059 s each on 4 vCPUs (AMD EPYC).", "r²SCAN relaxation of the glass in the DFT code, 6 runs (116 atoms): 256 to 1,118 s each on 16 vCPUs (AMD EPYC, Intel Xeon).", "levels of the glass in the DFT code, once with HSE06 and twice with dielectric-dependent PBE0, 6 runs (116 atoms): 497 to 1,240 s each on 16 vCPUs (AMD EPYC, Intel Xeon).", "melt and quench of the insulator on the channel with PET-MAD, 10 runs (267 atoms): 672 to 1,689 s each on 16 vCPUs (AMD EPYC, Intel Xeon).", "r²SCAN relaxation of the stack in the DFT code, 10 runs (363 atoms): 259 to 654 s each on 16 vCPUs (AMD EPYC, Intel Xeon)."]}